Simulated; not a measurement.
{"step": "Ti(N(CH3)2)2Cl2* → Ti(CH3NCH2)(N(CH3)2)Cl2* + H*", "covered_by": "H*, 19 in the cell, or 13.9 a nm²", "face": "C54-TiSi₂(111)", "about": "Part of a network of reactions for the thermal atomic layer deposition of TiSi2 on itself. The slab was cut from the crystal at rev-vdW-DF2's lattice (a = 4.805, b = 8.267, c = 8.541 Å), and is 6.9 Å thick, with its lowest 42% of atoms held and Si outermost. In rev-vdW-DF2 it had the lowest surface energy of 26 endings of 9 low-index faces that aren't polar, each in its smallest cell, at chemical potentials midway between those of the film's equilibria with its two neighbouring solids. In rev-vdW-DF2's tests of this slab with Cl, CO and an adatom, a finer k-mesh than the energies' moved an energy of adsorption by up to 0.01 eV (1.1%), a wider cell (where the site was the same) by 0.006 eV (0.5%), and more held layers by 0.04 eV (3.5%), where the percentages are of those energies' mean size. The film is taken to be this form of the crystal, though it may grow in another, or be amorphous.", "method": "Plane-wave PAW DFT in our DFT code. rev-vdW-DF2 made the structures and vibrations, from starts that learned potentials proposed, and r²SCAN+rVV10, optB88-vdW and RPBE are single points on those structures. optB88-vdW is close kin to rev-vdW-DF2, so their agreement shows little. RPBE has no dispersion, so it binds large fragments too weakly, to the slab and to each other. A star marks what is adsorbed. Energies are electronic, with no zero-point energy unless they say so. PET-MAD ran with D3 dispersion. The slab is Ti24Si48, with its lowest 30 atoms held, in a cell of 1.36 nm² by 27.5 Å, with a dipole correction. Its k-mesh is 2×2 shifted for structures and 3×3 for energies, which are extrapolated from a Gaussian smearing of 0.2 eV. Each energy had a search for lower electronic states. rev-vdW-DF2's also tested for a magnet, and the other methods have spin only where it found one. In a bond or a structure the slab's atoms are marked (s) and the layer's (l), and z is from the slab's highest atom under the layer alone. Atoms count as bonded within 1.22 times the sum of their covalent radii plus 0.1 Å, and hollows of different stacking aren't told apart. Wavenumbers are with the slab held still, so by the reduced mass the stretch of a bond to one of its atoms is too low, by up to about half where that atom is much the lighter. The layer is held still too, so the stretch of a heavy atom's bond to one of its light atoms can be several times too low. The layer's copies are spectators, and whatever the equation names is added to them. Every structure has that same count, which stay whole on the slab but are arranged anew, and its energy is taken against the layer alone, as its own search arranged it, which needn't be the lowest way. What is added can squeeze the spectators into the rest of a small cell, which can cost more than on a wide face at this coverage. Only a metal atom that is added, bare or in a complex, may bond to spectators, and not if one of its ligands is their like. Any other bond to one counts as another species, and so as another step. Whether such a layer would form, or last at a process's temperature, isn't tested here. Each reactant and product is at its lowest found, in a cell of its own with the whole layer. But Ti(N(CH3)2)2Cl2* was sought by landing the free molecule, so a lower form may lie behind a barrier. A path may pass through such a form, and the values still count from the given one.", "the_layer_alone_in_rev-vdW-DF2": {"copies_by_their_bonds": {"H to 1 Si and 1 Ti": 13, "H to 1 Si": 6}, "it_rebuilds_the_face": "It moves atoms of the slab by up to about 1.3 Å."}, "search": "The learned potential PET-MAD began 18 scans and 40 guesses with the bonds half made, tried tops in 80 further arrangements of the spectators, and refined the lowest. DFT tried 2 of its lowest paths, and a lower one may exist. Moves between sites, of the spectators too, are taken to be faster than the step.", "known_errors": ["Against 15 barriers of small molecules on Ru, Rh, Ir and NiAl, derived from measurements (three are those of functionals that match molecular beams, one of them RPBE), the mean absolute error was 0.41 eV (46% of the mean size) in rev-vdW-DF2, 0.50 (55%) in r²SCAN+rVV10, 0.35 (39%) in optB88-vdW and 0.16 (18%) in RPBE. On average rev-vdW-DF2 put the 7 from the gas 0.56 eV (77%) too low, the 5 splittings on the surface 0.29 eV (31%) too low and the 3 recombinations 0.28 eV (22%) too high. In rev-vdW-DF2, 29 differences between them of over 0.2 eV (0.87 on average) were 58% off, and 86% had the right sign. So rev-vdW-DF2 missed our pass mark (0.2 eV and 25%, with differences under 50% off and 85% right in sign). RPBE met it. Trends between faces are barely tested. No measured case had a halogen, a precursor or a large ligand, or was on Mo or a silicide.", "In all 26 whole reactions that were checked against tabulated enthalpies (of metal halides, carbonyls and RuO₄), all four methods put the way from the gaseous precursor to the film too far uphill, by a mean 1.6 to 1.9 eV a molecule (47% to 57% of the mean size). Their spread doesn't show this error, and how it's shared among the steps is unknown.", "That check is of clean faces. Among spectators only two values were checked, water's binding among O on Ru and CO's barrier to burning among O on Rh (with 0.44 of a layer, against the measured 0.5), and the mean absolute error was 0.18 eV (20% of the mean size) in rev-vdW-DF2, 0.33 (37%) in r²SCAN+rVV10, 0.18 (21%) in optB88-vdW and 0.27 (30%) in RPBE. These are too few for a pass.", "A lower arrangement may exist. A fragment that is no step's reactant has seldom had such a start.", "Of 161 random states and tops on covered faces, a search twice as long from another seed found one lower by over 0.1 eV for 29 (18%), by 1.12 eV at most, and only a higher one for 25. It found one for 1 of the 2 that had none.", "In 14 random cases with no spin in the narrower cells, VASP's r²SCAN+rVV10 gave the saddles' heights over their two ends within 0.008 eV of this program's on average (1.0% of their mean size), and 0.04 eV at worst."], "outcome": "The top is a saddle that was converged on DFT's forces, with a negative curvature along its mode. DFT relaxations from its two sides gave the structures before and after it. Those could stop at 0.05 eV/Å, so either may be a shelf and no true minimum.", "top_above_the_reactants_eV": {"covered": {"rev-vdW-DF2": 1.41, "r²SCAN+rVV10": 1.45, "optB88-vdW": 1.42, "RPBE": 1.55, "range": "0.14 eV, 10% of their mean size (0.04 eV without RPBE)"}, "clean": {"rev-vdW-DF2": 1.23, "r²SCAN+rVV10": 1.31, "optB88-vdW": 1.37, "RPBE": 1.34}}, "top_above_the_free_molecule_eV": {"covered": {"rev-vdW-DF2": 0.75, "r²SCAN+rVV10": 0.76, "optB88-vdW": 0.55, "RPBE": 1.98, "range": "1.43 eV, 142% of their mean size (0.21 eV without RPBE)", "signs": "agree"}, "clean": {"rev-vdW-DF2": -0.5, "r²SCAN+rVV10": -0.54, "optB88-vdW": -0.46, "RPBE": 1.51}}, "rise_of_the_top_from_the_clean_face_eV": {"rev-vdW-DF2": 1.25, "r²SCAN+rVV10": 1.29, "optB88-vdW": 1.01, "RPBE": 0.47, "range": "0.82 eV, 82% of their mean size (0.28 eV without RPBE)", "signs": "agree"}, "rates": {"about": "By transition-state theory, at kT/h over the highest in free energy of the top and the two sides, with no tunnelling, diffusion or count of equivalent paths. Where two fragments meet, a constant is per site, and is to be multiplied by both coverages. The adsorbate's atoms vibrate harmonically on a rigid slab, with imaginary modes and those under 50 cm⁻¹ raised to that, which understates the entropy of what is loosely bound. They leave out the layer's own vibrations and the entropy of its arrangements. The products apart have no energy here, so no rise to them is counted.", "°C": [200, 300, 400], "forward": {"rev-vdW-DF2_zero_point_change_to_the_top_eV": -0.15, "rev-vdW-DF2_prefactor_over_the_top_at_300_°C_per_s": "2.8e+12", "log10_rate_constant_per_s": {"rev-vdW-DF2": [-1.1, 1.3, 3.0], "r²SCAN+rVV10": [-1.5, 1.0, 2.7], "optB88-vdW": [-1.2, 1.2, 3.0], "RPBE": [-2.6, 0.1, 2.0], "range": [1.5, 1.2, 1.0], "range_without_RPBE": [0.4, 0.3, 0.3]}}, "from_the_gas": {"about": "Of an ideal gas that is trapped at every collision, and then either leaves or takes this step, on 15 sites a nm². It assumes a free way to where the path begins, which may be a ready hole in the layer, so the real chance may be orders of magnitude lower.", "collisions_per_site_and_s_at_10_Pa": [5600.0, 5100.0, 4700.0], "log10_chance_per_collision_if_the_way_in_is_free": {"rev-vdW-DF2": [-12.6, -11.3, -10.3], "r²SCAN+rVV10": [-12.7, -11.4, -10.4], "optB88-vdW": [-10.5, -9.5, -8.8], "RPBE": [-25.8, -22.1, -19.5], "range": [15.3, 12.6, 10.7], "range_without_RPBE": [2.2, 1.9, 1.6]}}}, "in_rev-vdW-DF2": {"apart": {"Ti(N(CH3)2)2Cl2*": "it lies clear of the slab", "H*": "H to 1 Si and 1 Ti"}, "along_the_path": {"before": {"eV_against_the_top_on_the_structures_mesh": -1.31, "parting_C2–H4_Å": 1.11, "bonded": "it lies clear of the slab"}, "top": {"eV_against_the_top_on_the_structures_mesh": 0.0, "parting_C2–H4_Å": 1.99, "bonded": "H to 1 Si"}, "after": {"eV_against_the_top_on_the_structures_mesh": -0.06, "parting_C2–H4_Å": 3.02, "bonded": "H to 1 Si"}}, "at_the_top": {"bonds_to_the_slab_Å": {"H4–Si(s)": [1.58]}, "own_bonds_Å": {"Ti1–N6": 2.02, "C2–N6": 1.32, "N6–C7": 1.47, "Ti1–N15": 1.88, "C11–N15": 1.46, "N15–C16": 1.45, "Ti1–Cl20": 2.26, "Ti1–Cl21": 2.27}, "bader_charge_e": -0.33, "bader_charges_e": {"Ti1": 1.88, "C2": 0.53, "N6": -1.2, "C7": 0.29, "C11": 0.33, "N15": -1.08, "C16": 0.36, "Cl20": -0.61, "Cl21": -0.61}, "work_function_eV": {"the_layer_alone": 4.65, "with_it": 3.83}, "moment_of_the_cell_μB": 0.48, "wavenumbers_cm-1": "97i 25 33 44 46 61 73 78 92 95 100 113 132 143 171 179 199 217 280 314 334 366 378 440 526 564 573 686 693 792 921 935 1040 1046 1068 1082 1100 1143 1217 1239 1316 1386 1391 1411 1414 1427 1430 1436 1438 1455 1456 1530 2877 2884 2914 2931 2936 2988 3003 3011 3028 3033 3133", "to_the_nearest_spectators_Å": ["H10–H(l) 2.16", "H3–H(l) 2.16", "H4–H(l) 2.19"], "structure_Å": "Ti1 0.00 0.00 3.35; C2 -2.35 1.69 2.52; H3 -1.64 2.50 2.34; H4 -2.89 1.64 0.60; H5 -3.41 1.93 2.62; N6 -1.89 0.51 2.88; C7 -2.88 -0.55 3.11; H8 -2.40 -1.43 3.55; H9 -3.68 -0.20 3.79; H10 -3.34 -0.84 2.15; C11 0.93 -0.63 5.91; H12 1.33 0.13 6.62; H13 0.68 -1.55 6.48; H14 1.73 -0.89 5.21; N15 -0.24 -0.12 5.21; C16 -1.31 0.27 6.11; H17 -2.14 0.72 5.55; H18 -0.95 1.02 6.84; H19 -1.70 -0.59 6.67; Cl20 1.52 1.67 3.23; Cl21 0.46 -2.14 2.77; Si(s) -3.20 1.50 -0.94; H(l) -3.13 -1.50 0.10; H(l) -2.57 4.14 1.28; H(l) -1.47 0.00 0.26"}}, "notes": ["Ti(N(CH3)2)2Cl2* is bound differently on the clean face (Ti to 2 Si and 1 Ti; N to 1 Si (×2)), so the two faces' values are of unlike states.", "The two faces' tops are bound in unlike ways, so their difference includes a change of path.", "In RPBE the reactant lies above the free molecule at this structure, so barriers and rates from that state mean little there."], "notes_on_the_results": {"doubts": ["Ti(N(CH3)2)2Cl2*, with the layer, moves an atom of the slab by about 1.3 Å, so it doesn't simply lie on the face as that was cut.", "H*, with the layer, moves an atom of the slab by about 1.4 Å, so it doesn't simply lie on the face as that was cut.", "The top, with the layer, moves an atom of the slab by about 1.35 Å, so it doesn't simply lie on the face as that was cut."]}, "run_times": ["a search for a fragment's layers with the learned potential PET-MAD (104 atoms): 2,263 s on 16 vCPUs (AMD EPYC).", "anneals by molecular dynamics, and relaxations with a learned potential, and not DFT (91 atoms): 90 s on one shared H100.", "relaxations with a learned potential, and not DFT (91 atoms): 2 s on one shared H100.", "rev-vdW-DF2 relaxation of a slab in our DFT code, 5 runs (91 atoms): 52 to 61 s each on 16 vCPUs (AMD EPYC).", "rev-vdW-DF2 single point on a slab in our DFT code, with a search for lower electronic states, 3 runs (91 atoms): 29 to 456 s each on 16 vCPUs (AMD EPYC, Intel Xeon).", "a search for a fragment's poses with the learned potential PET-MAD (93 atoms): 564 s on 16 vCPUs (AMD EPYC).", "a search for a step's saddles with the learned potential PET-MAD, 2 runs (93 to 112 atoms): 1,083 to 2,267 s each on 16 vCPUs (AMD EPYC, Intel Xeon).", "a search for a fragment's poses among spectators with the learned potential PET-MAD (112 atoms): 2,042 s on 16 vCPUs (AMD EPYC).", "rev-vdW-DF2 search for a saddle and its ends in our DFT code, with the learned potential PET-MAD choosing the steps (112 atoms): 1,001 s on 16 vCPUs (AMD EPYC).", "r²SCAN+rVV10 single point on a slab in our DFT code, with a search for lower electronic states (91 atoms): 250 s on 16 vCPUs (Intel Xeon).", "optB88-vdW single point on a slab in our DFT code, with a search for lower electronic states (91 atoms): 84 s on 16 vCPUs (Intel Xeon).", "RPBE single point on a slab in our DFT code, with a search for lower electronic states (91 atoms): 37 s on 16 vCPUs (AMD EPYC).", "rev-vdW-DF2 single point on a slab in our DFT code, with a search for lower electronic states (112 atoms): 153 s on 32 vCPUs (AMD EPYC).", "r²SCAN+rVV10 single point on a slab in our DFT code, with a search for lower electronic states (112 atoms): 198 s on 32 vCPUs (AMD EPYC).", "optB88-vdW single point on a slab in our DFT code, with a search for lower electronic states (112 atoms): 104 s on 32 vCPUs (AMD EPYC).", "RPBE single point on a slab in our DFT code, with a search for lower electronic states (112 atoms): 83 s on 32 vCPUs (AMD EPYC).", "rev-vdW-DF2 force constants of an adsorbate by finite differences in our DFT code, 4 runs (112 atoms): 815 to 1,803 s each on 16 vCPUs (AMD EPYC, Intel Xeon)."]}